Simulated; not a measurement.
{"formula": "Ba4CoOs2O12", "space_group": "R-3m", "property": "band gap", "method": {"name": "HSE06, without phonons or spin–orbit coupling", "program": "dft", "known_error": "In our tests on 44 magnetic insulators of 3d metals, HSE06 missed the measured gap, mostly an edge of absorption, by 0.7 eV on average, and was usually too wide."}, "notes": ["The least direct gap is taken within one spin.", "HSE06's band edges were sought on its k-mesh, at points where the ground state's bands lie at or near their edges, and where its own levels pointed to a narrower gap. So a place that symmetry doesn't fix is usually taken from those bands, and is only rough.", "HSE06 with spin–orbit coupling isn't set up here for magnets.", "Spin–orbit coupling, which is left out, may change this gap.", "An atomic sphere holds only a third to three quarters of a 4d or 5d ion's spin.", "Coordinates of k are in the reciprocal axes of the conventional cell.", "The remaining notes are on the crystal's structure and ground state.", "The magnetic orders were compared without spin–orbit coupling, which is strong on Os, and can change which is lowest.", "r²SCAN+U can choose the wrong magnetic order, or give one to a crystal that really has none."], "caution": "Some of these results are doubtful; see the notes after them.", "structure": {"cell": {"a": 5.706, "c": 27.676}, "sites": [["Ba", "6c", 0, 0, 0.1309], ["Ba", "6c", 0, 0, 0.2914], ["Co", "3a", 0, 0, 0], ["Os", "6c", 0, 0, 0.4189], ["O", "18h", 0.1566, 0.8434, 0.4548], ["O", "18h", 0.1582, 0.8418, 0.6229]], "relaxed_in": "r²SCAN+U (U = 2.3 eV on Co)", "starting_structure": "a calculated one from the Open Quantum Materials Database"}, "values": {"band_gap_eV": 0.69, "gap_type": "indirect", "valence_top_at": "near k = (0.26, 0.36, 1.06)", "conduction_bottom_at": "zone-boundary point k = (0, 0.5, 1)", "least_direct_gap_eV": 0.74, "least_direct_gap_at": "zone-boundary point k = (0, 0.5, 1)", "band_gap_with_spin_orbit_eV": null, "sizes_of_the_largest_moments_within_atomic_spheres_μB": {"Co": 2.67, "Os": 0.39}}, "ground_state": {"method": "r²SCAN+U", "program": "dft", "energy_above_hull_meV_per_atom": 0, "band_gap_eV": 0.0, "band_gap_with_spin_orbit_eV": 0.0, "magnetic_order": "ferrimagnetic", "kind_of_order_is_decided_in_this_method": false}, "notes_on_the_results": {"notes": ["At their nearest, the two edges' k-points lie 0.29 Å⁻¹ apart.", "Both edges belong to the minority spin.", "HSE06 can hold up moments and open a false gap in a compound of a 4d or 5d metal that is really a metal, as many ruthenates and molybdates are.", "The structure was relaxed as a metal's, since r²SCAN+U leaves it no gap.", "The remaining notes are on the crystal's structure and ground state.", "The magnetic order is undecided, since the lowest states are too close to rank with confidence.", "The Co and Os ions lie on a symmetry axis and, by a rough count from the net moment, may have their d level partly filled. Uniform strains that split it led to no clearly lower state, but only parallel spins, which gained nothing by it, were started from a Jahn–Teller distortion that alternates from ion to ion. So r²SCAN+U could have missed a gap that needs such a distortion, or an order of the orbitals or charges.", "The crystal comes out as a metal with its U, which suits insulators: a U favours moments, and an order of charges or orbitals that would open a gap can be missed."]}, "run_times": {"this_property": ["HSE06 single point with band energies, 3 runs (19 atoms, 64 k-points, spin-polarised): from 2.0 min to 3.5 min (both of those: bands at 14 k-points) on 16 vCPUs, summing to 8.1 min.", "PBEsol+U single point, 4 runs (19 atoms, 16 k-points, spin-polarised): 9 to 23 s each on 4 vCPUs (Intel Xeon), summing to 65 s.", "PBEsol+U search for the lowest filling of the orbitals (19 atoms, 16 k-points, spin-polarised, light settings): 2.1 min on 4 vCPUs (Intel Xeon).", "Together these used 2.4 vCPU-hours."]}}